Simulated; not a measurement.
{"formula": "B0.923Ga0.077N", "space_group": "F-43m", "property": "random alloy", "of": {"alloy": "B1-xGaxN", "x": 0.077}, "method": {"name": "r²SCAN on a special quasirandom cell of 130 atoms, at 0 K and without the entropy of mixing; the gap is HSE06's without spin–orbit coupling, self-consistent on one k-point, plus what a dense mesh adds in the end members, and with degenerate band edges averaged", "program": "The DFT code, and icet 4.0 for the arrangement", "known_error": "In our tests on 14 alloys of tetrahedral semiconductors, the gap (with spin–orbit coupling, where that was calculated) was on average 0.2 eV narrower than the measured one (mostly at low temperature); and two nitrides' bowing was on average 0.4 eV too small."}, "notes": ["In our tests two codes' mixing energies differed by up to 1.3 meV per atom, which here would be 0.04 eV in the interaction parameter.", "The distances are means over each shared site's 4 nearest atoms.", "Our list of phases has no other structure of this formula, so none was compared."], "structure": {"cell": {"a": 3.684}, "sites": [[{"B": 0.923, "Ga": 0.077}, "4a", 0, 0, 0], ["N", "4c", 0.25, 0.25, 0.25]], "relaxed_in": "r²SCAN", "starting_structure": "one between the relaxed BN and GaN, both begun in the structure of BN, which is a measured one from the Crystallography Open Database"}, "values": {"band_gap_eV": 5.57, "band_gap_with_spin_orbit_eV": 5.57, "gap_type": "indirect", "valence_top_at": "Γ", "conduction_bottom_at": "X", "bowing_at_this_x_eV": 1.74, "end_members_gaps_in_this_structure_eV": {"BN": 5.79, "GaN": 3.0}, "mixing_energy_meV_per_atom": 110.9, "interaction_parameter_eV_per_shared_site": 3.124, "formation_energy_eV_per_atom": -1.158, "density_g_per_cm3": 3.9, "volume_Å3_per_atom": 6.25, "volume_above_vegards_law_percent": 0.5, "mean_nearest_neighbour_distances_Å": {"B–N": 1.58, "Ga–N": 1.81}}, "ground_state": {"method": "r²SCAN", "program": "dft", "energy_above_hull_meV_per_atom": 166}, "notes_on_the_results": {"notes": ["The bowing is of the gap from Γ to X, which is 5.79 eV in BN and 4.45 in GaN.", "Among measured and predicted phases the hull is of BN (P6_3/mmc) and GaN (P6_3mc), and lies 55 meV per atom below the end members in this structure, from which the mixing energy is taken.", "The structure is the supercell's average, in BN's symmetry, and the atoms lie up to 0.31 Å from its sites. A learned potential took the relaxation's first steps, and DFT finished it.", "The formation energy is relative to α-rhombohedral B, α-Ga and N₂ molecules."]}, "run_times": {"this_property": ["r²SCAN single point, 6 runs (2 atoms): from 4 s (9×9×9 k-mesh, spin-polarised) to 7 s (520 k-points) on 4 vCPUs, summing to 29 s.", "r²SCAN relaxation, 2 runs (2 atoms): 3 s (9×9×9 k-mesh, 5 steps) and 6 s (7×7×7 k-mesh, 4 steps) on 4 vCPUs (AMD EPYC).", "r²SCAN relaxation (130 atoms, 2×2×2 k-mesh, 4 steps): 27 s on 16 vCPUs (AMD EPYC).", "r²SCAN single point with band energies, 6 runs (2 atoms): from 2 s (9×9×9 k-mesh, bands at 5 k-points) to 5 s (65 k-points, bands at 3 k-points) on 4 vCPUs, summing to 23 s.", "r²SCAN single point with band energies (130 atoms, 1 k-point, bands at 16 k-points): 36 s on 16 vCPUs (AMD EPYC).", "The learned potential PET-MAD, first guess at the structure, which DFT may not use (2 atoms): 13 s on 4 vCPUs (AMD EPYC).", "The learned potential PET-MAD, relaxations of the shaken end members, with the choice of their supercell (130 atoms): 61 s on 4 vCPUs (AMD EPYC).", "HSE06 single point with band energies, 4 runs (2 atoms, bands at 3 k-points): from 6 s (7×7×7 k-mesh) to 7 s (65 k-points) on 16 vCPUs, summing to 27 s.", "icet and the learned potential PET-MAD, search for a special quasirandom structure, and its relaxation to start DFT from (130 atoms): 60 s on 4 vCPUs (AMD EPYC).", "r²SCAN+SOC single point with band energies, 2 runs (2 atoms, 65 k-points, bands at 3 k-points): 5 to 7 s each on 4 vCPUs (AMD EPYC).", "HSE06 single point with unfolded bands (130 atoms, 1 k-point, bands at 3 k-points): 4.5 min on 16 vCPUs (AMD EPYC).", "Together these used 1.8 vCPU-hours.", "Its runs, timed or not, include those on its pure end members."]}}